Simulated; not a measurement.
{"film": "PtSi", "face": "PtSi(011)", "precursor": "Pt(CH3)2(CO)2", "co_reactants": ["SiH3N(CH3)2"], "about": "A calculated cycle of thermal atomic layer deposition (ALD), in growth on one face of the film itself, so it says nothing of nucleation on another material. Its values are calculated, and use a measurement only where they say so. The precursor and the process may never have been tried, and volatility wasn't calculated. * marks an adsorbed species, (g) a gas and (s) a solid. Formulas show which atoms are joined, and no multiple bonds.", "caveat": "In rev-vdW-DF2's tests of this slab with Cl, CO and an adatom, a finer k-mesh than the energies' moved an energy of adsorption by up to 0.02 eV (1.4%), and more held layers by 0.11 eV (9.7%), where the percentages are of those energies' mean size.", "series": ["Thermal ALD on PtSi(011) with SiH3N(CH3)2, in which the metal's precursor changes", "Thermal ALD on PtSi(011) from Pt(CH3)2(CO)2, in which the co-reactant changes", "Thermal ALD from Pt(CH3)2(CO)2 and SiH3N(CH3)2, in which the film or its face changes"], "conditions": "Pt(CH3)2(CO)2 at 10 Pa for 2 s, then SiH3N(CH3)2 at 100 Pa for 10 s, each followed by 5 s in vacuum.", "method": {"slab": "The slab was cut from the crystal at rev-vdW-DF2's lattice (a = 5.657, b = 3.626, c = 5.967 Å), and is 8.2 Å thick, with its lowest 50% of atoms held and Si outermost. In rev-vdW-DF2 it had the lowest surface energy of 37 endings of 9 low-index faces that aren't polar, each in its smallest cell, at chemical potentials midway between those of the film's equilibria with its two neighbouring solids.", "dft": "Plane-wave PAW DFT in our DFT code. Each adsorbed fragment and each step was calculated alone on a slab about 11 to 14 Å wide. Learned potentials proposed poses and paths, and rev-vdW-DF2 gave the structures and the adsorbates' harmonic vibrations. r²SCAN+rVV10, optB88-vdW and RPBE are single points on those. optB88-vdW is close kin to rev-vdW-DF2, so their agreement shows little. RPBE has no dispersion, and can leave a molecule unbound on those structures, which acts as a false barrier to its landing, so its kinetics means little for bulky precursors.", "network": "The steps were listed by rule: the loss of each ligand, the scissions of small fragments, chosen transfers of H and of ligands, and the ways to volatile products. A step outside that list may be faster. A metal complex or silane that any of our cycles doses is taken only in the pose in which it lands, even where a step makes it on the face. Some have a form that is lower by 0.2 to about 2 eV, so such a step can be far too slow. A larger ligand breaks down only by the one or two routes that a rough search with the learned potential PET-MAD found easiest, and takes H in one order. That choice matters: for one Ru precursor, adding other cycles' carbon fragments cut the growth 7 to 600 times, and the precursor's own deposition thousands of times.", "rates": "Harmonic transition-state theory, on the adsorbates' own modes less a saddle's lowest, with those under 50 cm⁻¹ raised to that, and ideal gases with their full entropy. There's no tunnelling, and equivalent paths count once. Diffusion and a molecule's landing in its adsorbed state are assumed to have no barrier. An atom joins or leaves a solid, with no barrier, as a bare adatom. On a flat face a lone one usually lies well above the solid, so the last ligand may leave more easily at a real step or island. A metal atom can also do so with one of the face's O, as at a kink, and in a further run with one halogen. Either can give etching, which may or may not be real. Where DFT's layers of a compound film's own elements, or of Al or Zn, gather into islands, atoms also pass straight between those and the solids, which can speed etching as well as growth, though a step's values are a lone adatom's. Other atoms first have to leave theirs.", "simulation": "Our own mean-field rate equations, with 15 sites a nm² and nothing fitted to measurements, ran from the clean face for up to 100 cycles. Residues can go on building up for thousands, so even a growth that isn't marked as still changing may later fall, or stop. By-products never return, one with a metal, Si or B but no C or H leaves no faster than its vapour pressure in that functional allows (where it isn't also a reactant, and the calculated solids and 100 Pa of O2 can make it up; RPBE's is often many powers of ten above the others', and can give false etching), and the face keeps its structure. In a cycle, residues stay on top and block the face, and a solid that their chemical potentials favour is only noted. The precursor was also run by itself, on the steps that all its cycles on this face share, and once more with its metal's carbides, nitrides, oxides and phosphides free to grow and one atomic layer of the film within reach. Any carbon of its own can also become graphite, with no barrier, in a third such run, and in no other. In those three its own O, and its N except on a nitride, are crowded as its other fragments are. No other solid has a surface of its own, so the model can miss the growth of an oxide that ends a real window. The cycles ended sooner only where they repeated exactly, or were very slow to integrate. Any others are marked as still changing if their deposit varied by over 5% plus 0.005 atoms a nm² in the last 30, unless they swing. A swing's mean can depend on the time steps. The metal and each calculated compound of the film's two elements can grow, with no barrier to nucleation or to mixing, though a bare metal atom reaches a compound only through its pure solid, and one atomic layer of the earlier film can react in each cycle, or in the whole of a reactant's run by itself. Many windows rest on that depth. Pt2Si3 is left out, as it's unstable to PtSi and Si at 300 °C in all four functionals. Si or B that nothing takes up stays adsorbed, so its dose limits itself by assumption. Bare foreign adatoms that are under 1e-20 a site name no solid, unless the face also holds islands of them, or bare carbon chains.", "crowding": "A fragment's binding weakens as in DFT's layers of it, or of one with the same two or more atoms other than H, and steeply beyond the densest, which a small cell can make too sharp for a large ligand. Any other, and NH3, is raised by the layer's spreading pressure times its van der Waals footprint, and if it's volatile by at most its binding. Any attraction in DFT's layers is left out, unless single atoms gather into islands. A gas with a calculated vapour pressure counts as volatile above 1e-4 Pa, a sharp switch that can itself start or stop the growth. Only this cycle's own layers lend their curves, so another cycle on this face may crowd the same fragment differently. A molecule that may lie on top of the layer takes almost no room, so one that evaporates slowly can pile up past a layer. A metal complex's saddle is raised as its reactants are, and any other by the mean of its two sides. There are no hydrogen bonds between unlike species, so NH3 and H2O are hindered too much. In 5678 of our rev-vdW-DF2 calculations of a fragment or a saddle in a layer of another, made after this rule was chosen, the mean rise was 0.52 eV, and 0.80 eV by this rule, whose mean error was 0.50 eV (77% of the rises' mean size). 40% of those layers were of O, CO, Cl or F, and 75% on pure metals. A full layer can jam, since a step's products need their whole size in it, which can give a false lack of growth. Growth can be very sensitive to those sizes: making one residue 7% smaller cut one cycle's a hundredfold, and giving fragments that differ only in H their own sizes, in place of one, moved some onsets by over 200 K, in several functionals alike. The model also assumes that H crowds only H, that bare metal atoms crowd only each other, that a co-reactant's own O, N, halogen, Si, B, Al or Zn species crowd only each other (but for O beside a halide or oxide precursor), and that all the rest crowd each other. In DFT's layers those groups do crowd each other. The assumption stands in for a real layer's defects and for reactions on top of it, so the groups' amounts can add up to more than a real face holds. One further run has a single group. Where a layer was calculated in two cells, and its lone fragment binds more strongly in the wider one than in the narrower, that gain is left out, as is any smaller repulsion."}, "checks_against_measurements": ["This model missed our pass mark against published processes (70% of each outcome right, and temperatures within 50 K, better than guessing their median and 75% in order). So did an earlier version, whose cases guided its changes. It ran at its own doses, on flat faces, and is fitted to no case, but wasn't built blind to any. Growth counted, self-limited or not, at any temperature that the paper tried, unless one foreign solid stayed favoured. The figures are rev-vdW-DF2's. Its new cases are too few for a pass. Of 6 processes that grew the metal, it grew it in 3, but all of those are just old cases with one more dose. In 6 that grew an oxide or a nitride, it grew no metal, but nothing else either. For 7 precursors, its temperatures of decomposition were a mean 219 K from the published ones (42% of the absolute temperature; +162 K with its sign), or 120 K (23%; +40 K) if their carbon can become graphite, against 85 K for guessing their median. Many of the published ones are only upper bounds, and one is disputed. On the old cases, which are no test of the changes, it grew the metal in 19 of the 24 that did (RPBE in 4, and rev-vdW-DF2 in 2 if every adsorbate crowds every other), and wrongly in 3 of the 11 that didn't. It was off by 78 K (16%; +58 K) in 18 lowest reported temperatures of growth, against 47 K for guessing, and by 267 K (50%; +255 K) in 8 of decomposition, or 126 K (24%; +37 K) with graphite, against 86 K. Temperatures outside 50 to 650 °C count as those ends, and without graphite 9 of the 15 precursors didn't decompose below 650 °C. Most of the processes that grew the metal burn the ligands of Ru, Rh or Ir, and none confirms the model's growth from a chloride, or of a silicide or an aluminide.", "Against the tabulated enthalpies of 26 whole reactions of 12 precursors (halides, carbonyls and RuO₄), for each molecule of precursor, the mean absolute error was 1.57 eV (47% of the mean size) in rev-vdW-DF2, 1.59 (47%) in r²SCAN+rVV10, 1.94 (57%) in optB88-vdW and 1.76 (52%) in RPBE. Every one was too far uphill in every method, so the methods' spread doesn't show this error. VASP repeated three of them in all but RPBE, and was a further 0.05 to 0.36 eV uphill (2% to 13% of the error). In rev-vdW-DF2, 93 differences between them of over 0.3 eV (5.1 on average) were 15% off, and 95% had the right sign. So rev-vdW-DF2 missed our pass mark (0.5 eV and 15%). For 3 that burn two precursors' ligands, the mean absolute error was 5.53 eV (8.9% of the mean size) in rev-vdW-DF2, 4.46 (7.1%) in r²SCAN+rVV10, 5.67 (9.1%) in optB88-vdW and 4.88 (7.8%) in RPBE. So rev-vdW-DF2 missed our pass mark (the same).", "Against 15 barriers of small molecules on Ru, Rh, Ir and NiAl, derived from measurements (three are those of functionals that match molecular beams, one of them RPBE), the mean absolute error was 0.41 eV (46% of the mean size) in rev-vdW-DF2, 0.50 (55%) in r²SCAN+rVV10, 0.35 (39%) in optB88-vdW and 0.16 (18%) in RPBE. On average rev-vdW-DF2 put the 7 from the gas 0.56 eV (77%) too low, the 5 splittings on the surface 0.29 eV (31%) too low and the 3 recombinations 0.28 eV (22%) too high. In rev-vdW-DF2, 29 differences between them of over 0.2 eV (0.87 on average) were 58% off, and 86% had the right sign. So rev-vdW-DF2 missed our pass mark (0.2 eV and 25%, with differences under 50% off and 85% right in sign). RPBE met it. Trends between faces are barely tested. No measured case had a halogen, a precursor or a large ligand, or was on Mo or a silicide.", "Against 9 binding energies of H, O and small molecules on Ru, Rh and Ir, derived from measurements, the mean absolute error was 0.33 eV (29% of the mean size) in rev-vdW-DF2, 0.49 (43%) in r²SCAN+rVV10, 0.33 (29%) in optB88-vdW and 0.29 (25%) in RPBE. In rev-vdW-DF2, all of them were too strong. RPBE's error is mostly that of NH₃ and two alkanes, which it binds too weakly or not at all. In rev-vdW-DF2, 7 differences between them of over 0.2 eV (0.61 on average) were 25% off, and 100% had the right sign. So rev-vdW-DF2 missed our pass mark (0.2 eV and 25%, with differences under 50% off and 85% right in sign). Trends between faces are barely tested. No measured case had a halogen, a precursor or a large ligand, or was on Mo or a compound."], "this_network": {"fragments": 78, "steps": {"with a saddle": 129, "with no saddle on their lowest proposed path": 2, "with an estimated top": 1, "dropped, since a fragment of theirs falls apart by itself": 1}, "layers": 20}, "how_steps_are_given": "Each functional's list is the reaction energy and the barrier (electronic, in eV), and log10 of the rate constant per second at 200, 300 and 400 °C. All are for the bare face, and count from reactants that lie apart, so crowding changes them. A rate is the constant times each reactant's coverage, and a landing's is for one site at its dose's pressure. The bonds and the prefactor are rev-vdW-DF2's, and the prefactor goes with the electronic barrier at 300 °C. The lists of fastest steps rank only scissions, chosen transfers and desorption, and not additions or most other reverse steps, which may be faster.", "cycle": {"simulation": "rev-vdW-DF2's at 275 °C", "outcome": "unlimited growth, with solid C favoured", "its last cycle's balance for each Pt atom, to two figures, without traces but with side reactions, which an endless supply of gas can make huge": "Pt(CH3)2(CO)2(g) + SiH3N(CH3)2(g) → PtSi(s) + 0.59 CH3NCH2(g) + 0.24 C2H4(g) + 0.41 HCN(g) + 2 CO(g) + 2.4 H2(g) + 1.9 CH3(g)", "doubt": "For its gases to leave at 275 °C, the model's crowding has to weaken their binding: CH3's by at least 1.0 eV. On a real face they may stay, or react in another way.", "route": "One closed route along that cycle's net flows, for one unit of PtSi. Others run beside it, so its net reaction needn't be the balance.", "net": {"reaction": "Pt(CH3)2(CO)2(g) + SiH3N(CH3)2(g) → PtSi(s) + CH3NCH2(g) + 2 CO(g) + 2 H2(g) + 2 CH3(g)", "electronic energy, and free energy at 200, 300 and 400 °C with each gas at 1 bar, in eV": {"rev-vdW-DF2": [4.12, 0.44, -0.22, -0.87], "r²SCAN+rVV10": [3.92, 0.24, -0.42, -1.07], "optB88-vdW": [4.13, 0.45, -0.2, -0.85], "RPBE": [3.94, 0.26, -0.39, -1.04]}, "agreement": "The functionals agree on the sign at 300 °C, where they differ by up to 0.22 eV, or 72% of its mean size.", "by_other_methods": {"about": "Enthalpy at 298 K, partly from measurement. The gases and the solid's free atoms are in each method, in Gaussians, with rev-vdW-DF2's vibrations. The atoms condense by their elements' measured enthalpies of sublimation (CRC Handbook, 2000), and a compound forms from its elements in rev-vdW-DF2. It has no spin–orbit coupling, whose lowering of a heavy atom would put deposition further downhill. No rate or simulation uses it. Against the tabulated enthalpies of 12 reductions of gaseous halides and oxides by H₂, the mean absolute error was 0.46 eV (20% of the mean size) in ωB97M-V, 0.55 (23%) in ωB97M(2) and 0.35 (15%) in CCSD(T). So ωB97M-V missed our pass mark (0.5 eV and 15%). On the 26 reactions by which the slabs' methods were checked, the mean absolute error was 0.72 eV (21% of the mean size) in ωB97M-V, 0.85 (25%) in ωB97M(2) and 0.32 (9.4%) in CCSD(T). On the 3 that burn ligands, the mean absolute error was 1.68 eV (2.7% of the mean size) in ωB97M-V, 1.68 (2.7%) in ωB97M(2) and 0.32 (2.1%) in CCSD(T) (on the 1 that gave a value). No scored case had Rh or Ir.", "enthalpy_at_25_°C_eV": {"CCSD(T)": 2.88, "ωB97M-V": 2.78, "ωB97M(2)": 3.27}}}, "doses": [{"dose": "Pt(CH3)2(CO)2", "sum": "Pt(CH3)2(CO)2(g) + Si* → PtSi(s) + 2 CO(g) + 2 CH3(g)", "steps": [{"step": "Pt(CH3)2(CO)2(g) → Pt(CH3)2(CO)2*", "rev-vdW-DF2": [-1.35, 0.0, 3.7, 3.6, 3.6], "r²SCAN+rVV10": [-1.64, 0.0, 3.7, 3.6, 3.6], "optB88-vdW": [-1.43, 0.0, 3.7, 3.6, 3.6], "RPBE": [-0.2, 0.0, 0.4, 0.3, 0.2]}, {"step": "Pt(CH3)2(CO)2* → Pt(CH3)(CO)2* + CH3*, with no saddle by assumption", "note": "Many starts of Pt(CH3)2(CO)2* fell apart as they relaxed on the learned potential PET-MAD, so the simulation lets it split and rejoin with no saddle, beside any path that has one. DFT didn't test that.", "reaction_energy_eV": {"rev-vdW-DF2": -1.43, "r²SCAN+rVV10": -1.62, "optB88-vdW": -1.37, "RPBE": -1.56}}, {"step": "Pt(CH3)(CO)2* → Pt(CO)2* + CH3*", "rev-vdW-DF2": [-1.66, 0.11, 11.9, 12.1, 12.2], "r²SCAN+rVV10": [-1.92, 0.06, 12.4, 12.5, 12.5], "optB88-vdW": [-1.59, 0.16, 11.3, 11.6, 11.8], "RPBE": [-1.69, 0.19, 11.1, 11.4, 11.6], "bonds_at_the_saddle": "Pt–C 2.31 Å", "log10_prefactor": 13.1}, {"step": "Pt(CO)2* → Pt(CO)* + CO*", "rev-vdW-DF2": [0.31, 0.62, 5.8, 6.9, 7.7], "r²SCAN+rVV10": [0.28, 0.75, 4.4, 5.8, 6.7], "optB88-vdW": [0.3, 0.6, 6.0, 7.1, 7.9], "RPBE": [0.2, 0.75, 4.4, 5.8, 6.7], "bonds_at_the_saddle": "Pt–C 2.75 Å", "log10_prefactor": 12.4}, {"step": "Pt(CO)* → Pt* + CO*", "rev-vdW-DF2": [1.42, 1.52, -3.3, -0.5, 1.4], "r²SCAN+rVV10": [1.51, 1.63, -4.5, -1.5, 0.6], "optB88-vdW": [1.4, 1.51, -3.3, -0.5, 1.4], "RPBE": [1.72, 1.84, -6.7, -3.4, -1.0], "bonds_at_the_saddle": "Pt–C 2.82 Å", "log10_prefactor": 12.8}, {"step": "CO* → CO(g)", "times": "2", "rev-vdW-DF2": [0.64, 0.64, 9.2, 10.2, 10.9], "r²SCAN+rVV10": [0.78, 0.78, 7.7, 9.0, 9.9], "optB88-vdW": [0.61, 0.61, 9.5, 10.5, 11.1], "RPBE": [0.34, 0.34, 12.4, 12.8, 13.1], "log10_prefactor": 15.9}, {"step": "CH3* → CH3(g)", "times": "2", "rev-vdW-DF2": [3.03, 3.03, -14.7, -9.3, -5.6], "r²SCAN+rVV10": [3.08, 3.08, -15.2, -9.8, -6.0], "optB88-vdW": [2.99, 2.99, -14.3, -9.0, -5.3], "RPBE": [2.65, 2.65, -10.7, -6.0, -2.8], "log10_prefactor": 17.3}, {"step": "Pt* → Pt(s)", "reaction_energy_eV": {"rev-vdW-DF2": -0.51, "r²SCAN+rVV10": -0.51, "optB88-vdW": -0.49, "RPBE": -0.42}}, {"step": "Pt(s) + Si* → PtSi(s)", "reaction_energy_eV": {"rev-vdW-DF2": -1.54, "r²SCAN+rVV10": -1.6, "optB88-vdW": -1.52, "RPBE": -1.53}}]}, {"dose": "SiH3N(CH3)2", "sum": "SiH3N(CH3)2(g) → CH3NCH2(g) + 2 H2(g) + Si*", "steps": [{"step": "SiH3N(CH3)2(g) → SiH3N(CH3)2*", "rev-vdW-DF2": [-1.39, 0.0, 5.0, 4.9, 4.9], "r²SCAN+rVV10": [-1.63, 0.0, 5.0, 4.9, 4.9], "optB88-vdW": [-1.43, 0.0, 5.0, 4.9, 4.9], "RPBE": [-0.31, 0.0, 2.2, 1.9, 1.7]}, {"step": "SiH3N(CH3)2* → N(CH3)2* + SiH3*", "rev-vdW-DF2": [-0.66, 0.46, 8.1, 8.9, 9.5], "r²SCAN+rVV10": [-0.78, 0.49, 7.8, 8.6, 9.2], "optB88-vdW": [-0.66, 0.52, 7.5, 8.4, 9.0], "RPBE": [-1.0, 0.53, 7.4, 8.3, 9.0], "bonds_at_the_saddle": "N–Si 2.02 Å", "log10_prefactor": 12.9}, {"step": "N(CH3)2* → CH3NCH2* + H*", "rev-vdW-DF2": [0.02, 0.76, 5.2, 6.4, 7.3], "r²SCAN+rVV10": [-0.12, 0.76, 5.3, 6.5, 7.3], "optB88-vdW": [0.04, 0.81, 4.8, 6.0, 6.9], "RPBE": [0.0, 0.86, 4.2, 5.5, 6.5], "bonds_at_the_saddle": "C–H 1.67 Å", "log10_prefactor": 13.1}, {"step": "CH3NCH2* → CH3NCH2(g)", "rev-vdW-DF2": [1.97, 1.97, -2.6, 0.8, 3.3], "r²SCAN+rVV10": [2.29, 2.29, -6.1, -2.0, 0.8], "optB88-vdW": [1.97, 1.97, -2.7, 0.8, 3.2], "RPBE": [1.31, 1.31, 4.3, 6.6, 8.1], "log10_prefactor": 18.1}, {"step": "SiH3* → SiH2* + H*", "rev-vdW-DF2": [-0.28, 0.72, 4.3, 5.6, 6.5], "r²SCAN+rVV10": [-0.41, 0.74, 4.1, 5.4, 6.3], "optB88-vdW": [-0.21, 0.81, 3.4, 4.8, 5.8], "RPBE": [-0.11, 0.95, 1.8, 3.5, 4.7], "bonds_at_the_saddle": "Si–H 1.77 Å", "log10_prefactor": 11.9}, {"step": "SiH2* → SiH* + H*", "rev-vdW-DF2": [-0.39, 0.61, 7.3, 8.3, 9.0], "r²SCAN+rVV10": [-0.42, 0.65, 6.9, 8.0, 8.7], "optB88-vdW": [-0.35, 0.68, 6.6, 7.7, 8.5], "RPBE": [-0.4, 0.62, 7.3, 8.3, 9.0], "bonds_at_the_saddle": "Si–H 1.89 Å", "log10_prefactor": 13.7}, {"step": "SiH* → Si* + H*", "rev-vdW-DF2": [-0.32, 0.44, 9.1, 9.8, 10.3], "r²SCAN+rVV10": [-0.53, 0.49, 8.6, 9.4, 9.9], "optB88-vdW": [-0.29, 0.46, 8.8, 9.6, 10.1], "RPBE": [-0.44, 0.46, 8.8, 9.6, 10.1], "bonds_at_the_saddle": "Si–H 1.93 Å", "log10_prefactor": 13.6}, {"step": "2 H* → H2*", "times": "2", "rev-vdW-DF2": [1.23, 1.66, -3.5, -0.6, 1.4], "r²SCAN+rVV10": [1.59, 1.9, -6.1, -2.7, -0.3], "optB88-vdW": [1.2, 1.7, -4.0, -1.0, 1.1], "RPBE": [1.2, 1.7, -3.9, -0.9, 1.2], "bonds_at_the_saddle": "H–H 0.98 Å", "log10_prefactor": 14.0}, {"step": "H2* → H2(g)", "times": "2", "rev-vdW-DF2": [0.05, 0.05, 11.8, 11.7, 11.6], "r²SCAN+rVV10": [0.05, 0.05, 11.8, 11.8, 11.7], "optB88-vdW": [0.07, 0.07, 11.6, 11.5, 11.5], "RPBE": [-0.01, 0.0, 12.4, 12.3, 12.1], "log10_prefactor": 12.2}]}]}, "competing_reactions": {"fastest_steps_of_each_reactant_and_ligand": {"Pt(CH3)2(CO)2*": [{"step": "Pt(CH3)2(CO)2* → Pt(CH3)(CO)2* + CH3*, with no saddle by assumption", "values": "as above"}, {"step": "Pt(CH3)2(CO)2* → Pt(CH3)(CO)2* + CH3*", "rev-vdW-DF2": [-1.43, 0.29, 9.1, 9.6, 10.0], "r²SCAN+rVV10": [-1.62, 0.26, 9.5, 9.9, 10.3], "optB88-vdW": [-1.37, 0.35, 8.5, 9.1, 9.6], "RPBE": [-1.56, 0.44, 7.5, 8.3, 8.8], "bonds_at_the_saddle": "Pt–C 2.28 Å", "log10_prefactor": 12.2}, {"step": "Pt(CH3)2(CO)2* → Pt(CH3)2(CO)* + CO*", "rev-vdW-DF2": [0.02, 0.52, 7.6, 8.5, 9.2], "r²SCAN+rVV10": [-0.12, 0.4, 8.8, 9.5, 10.0], "optB88-vdW": [0.14, 0.61, 6.7, 7.8, 8.5], "RPBE": [-0.05, 0.62, 6.5, 7.6, 8.4], "bonds_at_the_saddle": "Pt–C 2.47 Å", "log10_prefactor": 13.1}, {"step": "Pt(CH3)2(CO)2* → Pt(CH3)2(CO)2(g)", "rev-vdW-DF2": [1.35, 1.35, 4.1, 6.4, 8.0], "r²SCAN+rVV10": [1.64, 1.64, 0.9, 3.8, 5.8], "optB88-vdW": [1.43, 1.43, 3.1, 5.6, 7.4], "RPBE": [0.2, 0.2, 13.0, 13.1, 13.1], "log10_prefactor": 18.2}], "SiH3N(CH3)2*": [{"step": "SiH3N(CH3)2* → SiH2N(CH3)2* + H*", "note": "Its top is the highest of several saddles.", "rev-vdW-DF2": [-1.08, 0.34, 8.7, 9.3, 9.7], "r²SCAN+rVV10": [-1.25, 0.34, 8.7, 9.3, 9.7], "optB88-vdW": [-1.0, 0.42, 7.8, 8.5, 9.1], "RPBE": [-1.04, 0.47, 7.3, 8.1, 8.7], "bonds_at_the_saddle": "Si–H 1.60 Å", "log10_prefactor": 12.3}, {"step": "SiH3N(CH3)2* → N(CH3)2* + SiH3*", "values": "as above"}, {"step": "SiH3N(CH3)2* → SiH3N(CH3)2(g)", "rev-vdW-DF2": [1.39, 1.39, 4.3, 6.6, 8.2], "r²SCAN+rVV10": [1.63, 1.63, 1.7, 4.5, 6.4], "optB88-vdW": [1.43, 1.43, 3.8, 6.3, 7.9], "RPBE": [0.31, 0.31, 13.0, 13.1, 13.1], "log10_prefactor": 18.8}], "CH3*": [{"step": "CH3* → CH2* + H*", "rev-vdW-DF2": [0.87, 1.88, -6.5, -3.2, -0.9], "r²SCAN+rVV10": [0.83, 2.0, -7.8, -4.3, -1.8], "optB88-vdW": [0.9, 1.95, -7.2, -3.8, -1.4], "RPBE": [1.0, 2.07, -8.6, -4.9, -2.3], "bonds_at_the_saddle": "C–H 1.79 Å", "log10_prefactor": 13.3}, {"step": "CH3* → CH3(g)", "values": "as above"}], "CO*": [{"step": "CO* → CO(g)", "values": "as above"}, {"step": "CO* → C* + O*", "rev-vdW-DF2": [0.87, 2.24, -11.6, -7.5, -4.7], "r²SCAN+rVV10": [0.71, 2.41, -13.4, -9.0, -6.0], "optB88-vdW": [0.82, 2.19, -11.1, -7.1, -4.3], "RPBE": [1.08, 2.52, -14.6, -10.0, -6.7], "bonds_at_the_saddle": "C–O 2.20 Å", "log10_prefactor": 12.2}]}, "the_precursor_alone": {"about": "One dose and purge of the precursor on the clean face at 400 °C, in rev-vdW-DF2's simulation.", "gases_given_off_less_taken_up_per_nm2": {"CO(g)": 21, "Pt(CH3)2(CO)2(g)": -10, "C2H4(g)": 6.4, "H2(g)": 6.2, "CH3(g)": 3.8, "CH4(g)": 0.091, "C2H2(g)": 0.0059}, "left_on_each_nm2": {"CH3*": 4.2, "Pt*": 2.9, "H*": 0.19}, "one_of_its_routes": "Pt(CH3)2(CO)2(g) → Pt* + 2 CO(g) + 2 CH3(g)", "steps": [{"step": "Pt(CH3)2(CO)2(g) → Pt(CH3)2(CO)2*", "values": "as above"}, {"step": "Pt(CH3)2(CO)2* → Pt(CH3)(CO)2* + CH3*, with no saddle by assumption", "values": "as above"}, {"step": "Pt(CH3)(CO)2* → Pt(CO)2* + CH3*", "values": "as above"}, {"step": "Pt(CO)2* → Pt(CO)* + CO*", "values": "as above"}, {"step": "Pt(CO)* → Pt* + CO*", "values": "as above"}, {"step": "CO* → CO(g)", "times": "2", "values": "as above"}, {"step": "CH3* → CH3(g)", "times": "2", "values": "as above"}]}, "by_thermodynamics": {"about": "Each reactant's most favourable overall reaction by itself or with the film, whatever its rate, among the calculated solids and this network's gases, by rev-vdW-DF2's free energy at 300 °C.", "Pt(CH3)2(CO)2": {"reaction": "3 PtSi(s) + Pt(CH3)2(CO)2(g) → 2 Pt2Si(s) + SiO2(s) + 5/2 C(s) + 3/2 CH4(g)", "electronic energy, and free energy at 200, 300 and 400 °C with each gas at 1 bar, in eV": {"rev-vdW-DF2": [-7.84, -7.34, -7.24, -7.14], "r²SCAN+rVV10": [-8.69, -8.19, -8.09, -7.99], "optB88-vdW": [-8.12, -7.62, -7.52, -7.42], "RPBE": [-6.41, -5.91, -5.82, -5.71]}, "agreement": "The functionals agree on the sign at 300 °C, where they differ by up to 2.27 eV, or 32% of its mean size."}, "SiH3N(CH3)2": {"reaction": "SiH3N(CH3)2(g) → 1/4 Si3N4(s) + 1/4 SiC(s) + H2(g) + 7/4 CH4(g)", "electronic energy, and free energy at 200, 300 and 400 °C with each gas at 1 bar, in eV": {"rev-vdW-DF2": [-2.97, -3.84, -4.0, -4.16], "r²SCAN+rVV10": [-3.24, -4.11, -4.27, -4.43], "optB88-vdW": [-3.0, -3.87, -4.04, -4.19], "RPBE": [-2.63, -3.5, -3.66, -3.82]}, "agreement": "The functionals agree on the sign at 300 °C, where they differ by up to 0.61 eV, or 15% of its mean size."}}, "decomposition_in_the_gas": {"method": "Single points in Gaussian bases in our DFT code, on PBE0-D3(BJ) structures, for the single steps that a search with the learned potential OrbMol-v2 found likeliest. Saddles have transition-state theory's rates, and bonds that break without one a ceiling, from rejoining at every collision. The rates are for 10 Pa of the vapour in 100 Pa of N2, and are forward ones alone, so less is lost where the products rejoin. Surfaces, chains and routes of several steps aren't counted, and can be far faster. Against 5 measured rates of silanes' and aluminium alkyls' eliminations at high pressure, the rates were off by a mean factor of 18.1 in ωB97M-V, 19.8 in PBE0-D3(BJ) and 86.0 in r²SCAN-D4. As free-energy barriers, in ωB97M-V, 8 differences between them of over 0.2 eV (0.68 on average) were 29% off, and 100% had the right sign. So ωB97M-V missed our pass mark (tenfold, with differences under 50% off and 85% right in sign). No transition metal's rate was checked, nor the slowing at low pressure. These rates aren't in the simulation.", "Pt(CH3)2(CO)2": {"fastest_at_400_°C": "Pt(CH3)2(CO)2 → Pt(CH3)2(CO) + CO", "log10 of a ceiling on the calculated channels' forward rate per second at 200, 300 and 400 °C": {"ωB97M-V": [2.3, 4.1, 5.1], "PBE0-D3(BJ)": [1.0, 3.3, 4.6], "r²SCAN-D4": [0.5, 3.0, 4.4], "ωB97M(2)": [1.6, 3.6, 4.8], "CCSD(T)": [2.5, 4.2, 5.2]}}, "SiH3N(CH3)2": {"fastest_at_400_°C": "SiH3N(CH3)2 → SiHN(CH3)2 + H2", "log10 of the calculated channels' forward rate per second at 200, 300 and 400 °C": {"ωB97M-V": [-14.8, -9.8, -6.3], "PBE0-D3(BJ)": [-13.4, -8.7, -5.3], "r²SCAN-D4": [-12.9, -8.3, -4.9], "ωB97M(2)": [-15.8, -10.6, -7.0], "CCSD(T)": [-15.0, -10.0, -6.5]}}}}, "simulated_growth": {"about": "Simulated every 25 °C. Growth is the metal's atoms a nm² in the last cycle, and counts from 0.15. It's unlimited, as in chemical vapour deposition, if it's over 30 or if a dose of the precursor by itself still deposits over a quarter as much after 200 to 1,900 s of it, on the shared steps, which lack any traps or routes that this cycle's add. That deposit may then still be changing, by tenfold or more. What one reactant deposits otherwise is named at about that share, and etching is a net loss of the metal. Such rates assume an endless supply of gas. Self-limited growth needn't be saturated, since the cycle may clear the residues that stop a reactant by itself. A window is where growth is self-limited, the metal's share of the deposit is within 9 at.% of the film's, the precursor doesn't go on depositing with its residues, and no foreign solid is named. One is named only if it's favoured at the end of every dose (in unlimited growth, of the precursor's), among the elements and the incomplete set of compounds, nearly all binary, that were calculated. The face also has to hold over one atom a nm² of each of its foreign elements, even if only in whole ligands, so a solid may be favoured within a window too. Of several, the one that gains most for each of its atoms is named, though another may be more stable. All four functionals put every checked deposition from a halide, a carbonyl or RuO4 too far uphill, by about half of its enthalpy's mean size, so a lack of growth, or etching, may be false even where they agree.", "doubt": "Any metal from the precursor by itself grows at this compound face's rates, though it would soon cover the face, so such growth may be false. The precursor's carbon has no sink in the model's main runs, so any that stays shuts the face, and limits the growth by assumption. A lack of deposition by the precursor alone, or a window's upper end, is therefore no sign that it's stable. In the other limit, if its carbon can also become graphite with no barrier, which may be too easy, the precursor alone first goes on depositing at 275 °C in rev-vdW-DF2. Only bare C atoms and chains become graphite, so any other fragments can jam the face, and delay that by over 100 K. Near or below the simulated amounts of Si*, DFT's layers rebuild the face or react, so their saturation is unsure, and a real face may go on reacting.", "rev-vdW-DF2": {"outcomes": {"50 to 125 °C": "no growth of PtSi", "150 to 200 °C": "no growth of PtSi, with solid SiO2 favoured", "225 °C": "no growth of PtSi, with solid C favoured", "250 °C": "no growth of PtSi, with solid SiC favoured", "275 to 650 °C": "unlimited growth, with solid C favoured"}, "°C": [100, 150, 200, 250, 300, 350, 400], "Pt in a cycle": [0, 0, 0.011, 0.072, 0.77, 2.8, 9.5], "Si in a cycle": [0, 0, 0.011, 0.071, 0.77, 2.8, 9.5], "Pt from the precursor alone, with no sink for its carbon": [0, 0, 0.006, 0.072, 0.95, 2.9, 11], "Pt from the precursor alone, if its residues can form solids, and its carbon graphite, with no barrier": [0, 0, 0.006, 0.072, 0.95, 2.9, 11], "C left in broken ligands by its first dose": [0, 0, 0, 0, 0, 0, 0], "at_250_°C_where_the_cycles_give_no_growth": {"left_on_each_nm2": {"Si*": 16, "CH3*": 4.9, "H*": 2.8, "Pt(CO)*": 0.17}, "most_limiting_step": "CH3* → CH3(g), in the dose and purge of Pt(CH3)2(CO)2. Its barrier on the bare face is 3.03 eV. Made ten times faster both ways, it raises the growth a few cycles later from 0.072 to 0.26, the most of 25 tried that pile up no residue. Over the last 20 of 200 more cycles the mean growth is 0.27 with that haste, and 0.072 without."}}, "r²SCAN+rVV10": {"outcomes": {"50 to 125 °C": "no growth of PtSi", "150 to 225 °C": "no growth of PtSi, with solid SiO2 favoured", "250 °C": "no growth of PtSi, with solid SiC favoured", "275 to 650 °C": "unlimited growth, with solid C favoured"}, "°C": [100, 150, 200, 250, 300, 350, 400], "Pt in a cycle": [0, 0, 0, 0.14, 2.1, 5.0, 13], "Si in a cycle": [0, 0, 0, 0.14, 2.1, 5.0, 13], "Pt from the precursor alone, with no sink for its carbon": [0, 0, 0, 0, 1.1, 5.6, 14], "Pt from the precursor alone, if its residues can form solids, and its carbon graphite, with no barrier": [0, 0, 0, 0, 1.1, 5.6, 14], "C left in broken ligands by its first dose": [0, 0, 0, 0, 0, 0, 0], "at_250_°C_where_the_cycles_give_no_growth": {"left_on_each_nm2": {"Si*": 16, "Pt(CO)*": 5.2, "H*": 5.1, "CH3*": 0.64}, "most_limiting_step": "Pt(CO)* → Pt* + CO*, in the dose and purge of SiH3N(CH3)2. Its barrier on the bare face is 1.63 eV. Made ten times faster both ways, it raises the growth a few cycles later from 0.14 to 0.61, the most of 23 tried that pile up no residue. Over the last 20 of 200 more cycles the mean growth is 0.46 with that haste, and 0.14 without. It makes a bare adatom, which real growth may not need."}}, "optB88-vdW": {"outcomes": {"50 to 150 °C": "no growth of PtSi", "175 to 200 °C": "no growth of PtSi, with solid SiO2 favoured", "225 °C": "no growth of PtSi, with solid C favoured", "250 °C": "no growth of PtSi, with solid SiC favoured", "275 to 650 °C": "unlimited growth, with solid C favoured"}, "°C": [100, 150, 200, 250, 300, 350, 400], "Pt in a cycle": [0, 0, 0.013, 0.1, 1.1, 3.8, 11], "Si in a cycle": [0, 0, 0.013, 0.1, 1.1, 3.8, 11], "Pt from the precursor alone, with no sink for its carbon": [0, 0, 0.007, 0.11, 1.3, 3.9, 11], "Pt from the precursor alone, if its residues can form solids, and its carbon graphite, with no barrier": [0, 0, 0.007, 0.11, 1.3, 3.9, 11], "C left in broken ligands by its first dose": [0, 0, 0, 0, 0, 0, 0], "at_250_°C_where_the_cycles_give_no_growth": {"left_on_each_nm2": {"Si*": 16, "CH3*": 4.8, "H*": 4.5, "Pt(CO)*": 0.23}, "most_limiting_step": "CH3* → CH3(g), in the dose and purge of Pt(CH3)2(CO)2. Its barrier on the bare face is 2.99 eV. Made ten times faster both ways, it raises the growth a few cycles later from 0.1 to 0.43, the most of 23 tried that pile up no residue. Over the last 20 of 200 more cycles the mean growth is 0.45 with that haste, and 0.1 without."}}, "RPBE": {"outcomes": {"50 to 200 °C": "no growth of PtSi", "225 to 300 °C": "no growth of PtSi, with solid C favoured", "325 °C": "unlimited growth, with solid C favoured", "350 to 475 °C": "unlimited growth, off the film's composition, with solid C favoured", "500 to 650 °C": "unlimited growth, off the film's composition"}, "°C": [100, 150, 200, 250, 300, 350, 400], "Pt in a cycle": [0, 0, 0, 0, 0.058, 0.54, 0.79], "Si in a cycle": [0, 0, 0, 0, 0.058, 0.27, 0.47], "Pt from the precursor alone, with no sink for its carbon": [0, 0, 0, 0, 0.019, 0.33, 1.4], "Pt from the precursor alone, if its residues can form solids, and its carbon graphite, with no barrier": [0, 0, 0, 0, 0.019, 0.33, 1.4], "C left in broken ligands by its first dose": [0, 0, 0, 0, 0, 0, 0], "at_300_°C_where_the_cycles_give_no_growth": {"left_on_each_nm2": {"Pt(CO)*": 6.0, "Si*": 3.0, "H*": 0.87}, "most_limiting_step": "Pt(CO)* → Pt* + CO*, in the dose and purge of SiH3N(CH3)2. Its barrier on the bare face is 1.84 eV. Made ten times faster both ways, it raises the growth a few cycles later from 0.058 to 0.45, the most of 17 tried that pile up no residue. Over the last 20 of 200 more cycles the mean growth is 0.38 with that haste, and 0.058 without. It makes a bare adatom, which real growth may not need."}}, "rev-vdW-DF2, if every adsorbate crowds every other": {"50 to 225 °C": "no growth of PtSi", "250 °C": "no growth of PtSi, with solid C favoured", "275 to 350 °C": "no growth of PtSi", "375 to 650 °C": "unlimited growth, with solid C favoured"}}, "one_simulated_cycle": {"about": "Cycle 16 of rev-vdW-DF2's simulation at 275 °C, on each nm². Only the largest amounts are given.", "doses": [{"dose": "Pt(CH3)2(CO)2", "gases_given_off_less_taken_up": {"CH3(g)": 0.48, "CO(g)": 0.36, "Pt(CH3)2(CO)2(g)": -0.25, "H2(g)": 0.15, "C2H4(g)": 0.055}, "left_after_its_purge": {"Si*": 16, "CH3*": 4.9, "H*": 2.2, "Pt(CO)*": 0.2}, "change_in_solids": {"PtSi(s)": 0.11}}, {"dose": "SiH3N(CH3)2", "gases_given_off_less_taken_up": {"H2(g)": 0.46, "SiH3N(CH3)2(g)": -0.25, "CH3NCH2(g)": 0.14, "CO(g)": 0.13, "HCN(g)": 0.1}, "left_after_its_purge": {"Si*": 16, "CH3*": 5.0, "H*": 2.4, "Pt(CO)*": 0.069}, "change_in_solids": {"PtSi(s)": 0.13}}]}, "simulated_window_up_to_400_°C": {"rev-vdW-DF2": "none", "r²SCAN+rVV10": "none", "optB88-vdW": "none", "RPBE": "none", "agreement": "No functional has one.", "rev-vdW-DF2, if every adsorbate crowds every other": "none"}}